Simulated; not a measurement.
{"formula": "Ba2MgB6O12", "space_group": "R-3", "property": "vacancy", "of": {"defect": "O vacancy", "site": ["O", "18f", 0.0534, 0.2153, 0.4113], "charge": 0}, "method": {"name": "r²SCAN supercell, relaxed in a fixed cell", "program": "dft", "known_error": "In 25 pure metals the vacancy's energy was 0.3 eV from the measured one on average and up to 1.1 eV off, and O's in twelve oxides 0.8 eV and up to 1.9; no alloy or metallic compound was checked, and of magnetic compounds only two oxides, whose O vacancies were 0.3 and 0.9 eV too high."}, "notes": ["It is in a supercell of 126 atoms that repeats every 11.8 Å.", "In the compound the chemical potential of O is at most its element's, and wherever it is lower, the vacancy costs less by as much.", "Only the neutral defect was calculated, though in a crystal with a gap a charged one may cost less.", "An element's sites are numbered in the order in which the structure lists them.", "The remaining notes are on the crystal's structure and ground state.", "The gap in r²SCAN is typically 20 to 30% too narrow, by our tests."], "structure": {"cell": {"a": 7.079, "c": 16.611}, "sites": [["Ba", "6c", 0, 0, 0.2114], ["Mg", "3a", 0, 0, 0], ["B", "18f", 0.0563, 0.2245, 0.5885], ["O", "18f", 0.005, 0.7674, 0.0794], ["O", "18f", 0.0534, 0.2153, 0.4113]], "relaxed_in": "r²SCAN", "starting_structure": "a measured one from the Crystallography Open Database"}, "values": {"formation_energy_with_its_atom_put_in_its_element_eV": 5.94, "the_same_with_no_atom_moved_eV": 6.96, "element_as": "O₂ molecules", "change_of_net_moment_muB": 0.0}, "ground_state": {"method": "r²SCAN", "program": "dft", "energy_above_hull_meV_per_atom": 0, "magnetic_order": "none"}, "notes_on_the_results": {"notes": ["Of the sites that DFT relaxed, the cheapest is O2.", "Relaxing moves the nearest atoms: 2 B by 0.25 Å inwards on average. The distances that shorten by 0.4 Å or more, to under 3.6 Å, are 1 B–B from 2.48 to 1.85 Å and 2 B–O from 3.68 to 3.01 Å.", "The crystal's gap in r²SCAN is 6.10 eV, and the vacancy leaves 2.0 electrons in it, about 1.1 eV above the valence band, and 2.0 empty states in it, about 5.1 eV above the valence band.", "A learned potential (PET-OMat) gave DFT its first guesses, and found no other low minimum by pushing the atoms around this vacancy. From the undistorted crystal, DFT reached the same energy. Also relaxed: O1, 0.75 eV higher (its largest move is B's 0.14 Å and its highest filled level lies about 2.3 eV above the valence band)."]}, "run_times": {"this_property": ["The learned potential PET-OMat, relaxations of a supercell with a vacancy (125 atoms, 2 defect positions): 2.9 min on 16 vCPUs (AMD EPYC).", "r²SCAN relaxation in a fixed cell, 4 runs (8 k-points): from 50 s (126 atoms, 5 steps) to 67 s (125 atoms, 7 steps) on 16 vCPUs (AMD EPYC), summing to 3.9 min.", "r²SCAN single point, 9 runs (125 atoms): from 33 s (8 k-points) to 72 s (8 k-points, spin-polarised) on 16 vCPUs (AMD EPYC), summing to 8.0 min.", "r²SCAN single point, 2 runs (21 atoms): 13 s (48 k-points) and 18 s (108 k-points) on 4 vCPUs (AMD EPYC).", "Together these used 4.0 vCPU-hours.", "Its runs, timed or not, include those on the perfect crystal, but not any shared ones behind its element's energy."]}}